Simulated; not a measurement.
{"material": "amorphous Al₇₈Y₂₂ oxide", "family": "amorphous high-κ oxides", "design": {"base": "Al", "second": "Y", "second_percent": 22, "third": null, "third_percent": 0, "fourth": null, "fourth_percent": 0, "nitrogen": 0}, "nominal_atomic_percent": {"Al": 31.2, "O": 60.0, "Y": 8.8}, "method": "One cell of this glass, which learned potentials quenched from the melt and DFT then relaxed. One cell's values scatter about the glass's. Springs kept the hot anions from pairing. So fast a quench leaves more disorder than a real glass has, and the composition may really crystallise or unmix. VASP then calculated the cells in r²SCAN+rVV10 at one k-point, without spin. A cell counts as relaxed if no force is over 0.15 eV/Å. A learned potential proposes how the ions follow a strain or a field, and directions in which it slides are pinned. That can leave one cell's modulus a fifth too high. The moduli are Voigt's averages, an upper bound. Neighbours are counted within 1.32 times the cation's usual distance to its three nearest anions, and their means are over the cations. The mean bond length averages each kind of bond's median. The formation energy is from the elements' crystals and molecules, whose runs had their own cutoff and k-meshes, with no correction. The electrons' responses are plain r²SCAN's. The spectrum is of independent electrons on a finer mesh, with the empty bands raised by HSE06's shift. Tauc's line is fitted where α is 30,000 to 200,000 per cm, and no gap is given where it ends well below the cells' lowest transitions. The index is at 633 nm, from ε∞ in a finite field, with that spectrum's dispersion.", "check_against_measurements": {"summary": "Against measurements on dense films and bulk glasses of oxides and oxynitrides, this method's mean error, and its root-mean-square error in a change, were: density 1% low and 5% (45 cases); Young's modulus 18% low and 21% (29 cases); index 1% high and 3% (34 cases); dielectric constant κ 3% low and 37% (76 cases); Tauc gap 13% low and 23% (31 cases, and 1 with no value). Over amorphous materials of all sorts, they were 1% high and 2% for 50 bond lengths, and 1% high and 13% for 53 coordination numbers. No formation energy or thermal conductivity was compared.", "properties": {"density": {"bar": "met", "least_change_taken_as_resolved": "12%"}, "Young's modulus": {"bar": "missed, with an error in a change of 21% (23% among films), against a bar of 11% and 64% for predicting no change", "least_change_taken_as_resolved": "26%"}, "refractive index": {"bar": "missed, with an error in a change of 4.1% among films, against a bar of 3.5% and 19% for predicting no change", "least_change_taken_as_resolved": "7%"}, "dielectric constant κ": {"bar": "missed, with an error in a change of 37% (45% among films), against a bar of 15% and 90% for predicting no change", "least_change_taken_as_resolved": "57%"}, "Tauc gap": {"bar": "missed, with an error in a change of 23%, against a bar of 9% and 39% for predicting no change", "least_change_taken_as_resolved": "26%"}, "mean bond length": {"bar": "missed, with an error in a change of 2.7% among films, against a bar of 2% and 22% for predicting no change", "least_change_taken_as_resolved": "4%"}, "mean coordination number": {"bar": "missed, with an error in a change of 13% (15% among films), against a bar of 10% and 69% for predicting no change", "least_change_taken_as_resolved": "17%"}}}, "atoms_in_the_cell": {"Al": 31, "O": 60, "Y": 9}, "density_g_per_cm3": 3.59, "youngs_modulus_gpa": 138.298, "mean_coordination": 4.925, "mean_bond_length_angstrom": 1.944, "formation_energy_ev_per_atom": -3.349, "static_dielectric_constant": 9.764, "refractive_index": 1.734, "tauc_gap_ev": 5.746, "bulk_modulus_gpa": 108.476, "shear_modulus_gpa": 53.707, "electronic_dielectric_constant": 2.951, "hse06_gap_between_levels_at_gamma_ev": 5.376, "failures": [], "structure_from_the_learned_potential": {"cubic_cell_side_angstrom": 10.646, "positions_angstrom": {"Al": [[2.029, 2.655, 8.232], [8.964, 8.609, 8.36], [9.967, 0.8, 9.053], [0.335, 6.055, 3.046], [7.545, 8.603, 2.199], [9.775, 4.432, 5.761], [4.48, 9.492, 2.602], [5.847, 7.7, 4.632], [5.878, 9.308, 0.213], [1.367, 10.16, 0.441], [7.035, 1.253, 10.242], [5.621, 8.648, 7.755], [7.859, 2.09, 7.313], [9.933, 1.789, 4.27], [4.722, 6.29, 8.96], [1.923, 0.621, 2.857], [4.681, 2.037, 3.74], [5.674, 0.913, 6.606], [6.904, 4.639, 4.227], [10.468, 7.161, 5.85], [7.411, 2.56, 2.409], [3.182, 6.724, 3.608], [0.138, 8.61, 2.965], [8.911, 0.076, 1.024], [3.537, 0.267, 8.524], [10.537, 7.253, 0.265], [2.77, 1.569, 5.661], [3.158, 8.358, 10.226], [1.33, 3.293, 3.545], [5.056, 3.178, 8.884], [7.526, 6.907, 9.9]], "O": [[6.353, 8.647, 6.031], [8.102, 4.922, 5.425], [7.369, 7.963, 3.791], [7.306, 4.375, 2.53], [5.622, 2.32, 2.241], [5.962, 5.915, 10.106], [10.34, 8.599, 4.676], [10.354, 0.1, 0.005], [7.649, 10.149, 10.563], [3.623, 2.015, 8.971], [1.699, 4.287, 8.892], [10.59, 5.479, 7.022], [4.916, 10.309, 7.584], [6.162, 9.743, 2.131], [3.815, 5.814, 2.214], [4.526, 1.26, 5.371], [1.211, 7.814, 6.761], [5.399, 0.324, 10.216], [8.128, 1.69, 1.054], [2.366, 0.679, 7.226], [9.921, 10.027, 8.021], [7.367, 0.655, 6.354], [8.3, 2.026, 3.771], [1.936, 0.382, 4.672], [8.147, 5.611, 8.77], [7.221, 8.18, 8.51], [10.306, 5.873, 4.622], [0.125, 3.282, 4.868], [4.022, 8.897, 1.044], [10.054, 7.214, 2.008], [2.572, 9.978, 9.621], [3.833, 3.782, 0.281], [3.003, 2.813, 3.996], [4.341, 8.173, 3.822], [9.255, 7.773, 9.871], [4.495, 4.659, 8.102], [4.899, 8.424, 9.454], [3.857, 0.494, 2.878], [7.018, 7.765, 0.761], [9.025, 9.625, 2.414], [6.149, 2.845, 10.209], [5.852, 5.956, 4.89], [0.109, 5.574, 10.548], [1.144, 9.808, 2.246], [2.132, 1.032, 1.038], [9.016, 7.837, 6.708], [6.033, 2.451, 7.503], [2.97, 5.877, 5.197], [0.544, 1.801, 2.972], [0.424, 2.087, 8.726], [1.57, 7.321, 3.228], [1.347, 8.253, 0.161], [9.89, 0.48, 5.388], [9.083, 3.256, 7.011], [5.708, 3.368, 4.524], [3.06, 6.653, 9.523], [8.327, 1.549, 8.951], [2.586, 3.121, 6.586], [1.13, 4.626, 2.455], [5.066, 6.974, 7.38]], "Y": [[4.313, 4.353, 5.809], [7.31, 6.351, 6.898], [4.124, 1.656, 0.7], [10.002, 4.291, 8.867], [8.314, 9.627, 5.136], [2.204, 5.108, 0.433], [2.099, 5.949, 7.4], [0.85, 9.959, 6.274], [5.492, 4.779, 1.24]]}}, "structure_relaxed_by_dft": {"cubic_cell_side_angstrom": 10.63, "positions_angstrom": {"Al": [[2.02, 2.625, 8.199], [8.962, 8.572, 8.327], [9.944, 0.783, 9.031], [0.321, 6.034, 3.026], [7.539, 8.565, 2.211], [9.753, 4.422, 5.755], [4.465, 9.466, 2.609], [5.827, 7.691, 4.645], [5.859, 9.279, 0.238], [1.353, 10.162, 0.448], [7.017, 1.236, 10.235], [5.614, 8.662, 7.732], [7.825, 2.113, 7.325], [9.916, 1.776, 4.273], [4.702, 6.344, 8.932], [1.925, 0.627, 2.861], [4.676, 2.035, 3.726], [5.66, 0.95, 6.617], [6.897, 4.646, 4.216], [10.455, 7.125, 5.847], [7.401, 2.554, 2.414], [3.175, 6.688, 3.589], [0.14, 8.595, 2.97], [8.893, 0.068, 1.04], [3.541, 0.284, 8.531], [10.522, 7.259, 0.262], [2.763, 1.562, 5.651], [3.139, 8.352, 10.221], [1.318, 3.292, 3.543], [4.993, 3.254, 8.959], [7.529, 6.908, 9.887]], "O": [[6.344, 8.666, 6.023], [8.079, 4.918, 5.43], [7.355, 7.933, 3.803], [7.319, 4.371, 2.522], [5.613, 2.322, 2.228], [5.969, 5.908, 10.024], [10.339, 8.577, 4.682], [10.325, 0.106, 0.008], [7.616, 10.108, 10.584], [3.61, 2.023, 8.961], [1.704, 4.263, 8.867], [10.58, 5.476, 6.999], [4.909, 10.313, 7.587], [6.151, 9.699, 2.149], [3.817, 5.78, 2.187], [4.518, 1.28, 5.368], [1.23, 7.781, 6.747], [5.379, 0.315, 10.221], [8.104, 1.669, 1.068], [2.369, 0.692, 7.227], [9.907, 9.993, 7.999], [7.348, 0.683, 6.349], [8.283, 2.012, 3.778], [1.945, 0.368, 4.667], [8.175, 5.615, 8.771], [7.21, 8.174, 8.494], [10.282, 5.853, 4.602], [0.118, 3.271, 4.867], [4.02, 8.854, 1.053], [10.031, 7.205, 2.0], [2.575, 9.98, 9.627], [3.919, 3.83, 0.123], [2.993, 2.793, 3.951], [4.319, 8.141, 3.82], [9.24, 7.78, 9.861], [4.465, 4.701, 8.069], [4.89, 8.4, 9.441], [3.861, 0.488, 2.874], [6.997, 7.706, 0.786], [9.014, 9.6, 2.428], [6.163, 2.83, 10.207], [5.831, 5.945, 4.879], [0.138, 5.59, 10.515], [1.142, 9.797, 2.249], [2.13, 1.05, 1.047], [8.998, 7.788, 6.696], [5.998, 2.489, 7.523], [2.963, 5.831, 5.161], [0.537, 1.794, 2.975], [0.422, 2.062, 8.704], [1.567, 7.29, 3.202], [1.34, 8.264, 0.168], [9.892, 0.467, 5.384], [9.07, 3.256, 7.014], [5.712, 3.365, 4.497], [3.039, 6.66, 9.515], [8.3, 1.514, 8.94], [2.566, 3.117, 6.556], [1.118, 4.606, 2.428], [5.021, 7.008, 7.336]], "Y": [[4.323, 4.323, 5.81], [7.28, 6.32, 6.913], [4.12, 1.674, 0.691], [10.01, 4.291, 8.855], [8.303, 9.621, 5.138], [2.219, 5.096, 0.406], [2.124, 5.917, 7.373], [0.867, 9.926, 6.267], [5.534, 4.811, 1.21]]}}, "run_times": ["melt and quench on the learned potential PET-MAD-S 1.6, 5 runs (100 atoms): 2,880 to 4,366 s each on 4 vCPUs (AMD EPYC, Intel Xeon).", "r²SCAN+rVV10 relaxation in VASP, 6 runs (100 atoms): 228 to 473 s each on 16 vCPUs (AMD EPYC, Intel Xeon).", "r²SCAN response to a field in VASP, 4 runs (100 atoms): 593 to 1,290 s each on 16 vCPUs (AMD EPYC, Intel Xeon).", "r²SCAN+rVV10 force constants in VASP, 4 runs (100 atoms): 442 to 601 s each on 16 vCPUs (AMD EPYC, Intel Xeon).", "r²SCAN+rVV10 elastic constants in VASP, 6 runs (100 atoms): 606 to 887 s each on 16 vCPUs (AMD EPYC, Intel Xeon).", "HSE06 levels in VASP, 4 runs (100 atoms): 138 to 214 s each on 16 vCPUs (AMD EPYC, Intel Xeon).", "r²SCAN optical spectrum in VASP, 4 runs (100 atoms): 358 to 426 s each on 16 vCPUs (AMD EPYC).", "melt and quench on the learned potential PET-MAD-S 1.6 (with VASP's single points, to correct its pressure) (100 atoms): 5,497 s on 4 vCPUs (AMD EPYC)."]}